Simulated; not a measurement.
{"material": "amorphous Tm₀.₉Ba₀.₁O₁.₄₅ on 4H-SiC", "family": "amorphous insulators on GaN and silicon carbide", "design": {"channel": "4H-SiC", "host": "Tm", "guest": "Ba", "share": 0.1, "nitrogen": 0}, "what": "one cell of amorphous Tm₀.₉Ba₀.₁O₁.₄₅", "formula": "Ba4Tm36O58", "method": "Quenched from the melt with the learned potential PET-MAD, which also gave the vibrations, and relaxed with its cell in r²SCAN (our DFT code). The gap with vibrations is from one snapshot, so its difference from the gap at rest is noisy. A gap is at Γ. It passes over one filled level for every 20 anions, and up to as many empty ones that are spread over fewer than ten atoms. The optical permittivity is from r²SCAN in VASP.", "check_against_measurements": {"summary": "Barriers for holes were compared with 18 photoemission values from three groups, mostly of simple oxides on GaN. A change of insulator within one group's values was 0.63 eV off, against 1.03 eV for predicting no change, but among the metal oxides alone it was hardly better than predicting no change. Barriers for electrons failed the same check (1.6 eV off, no better than no change), and oxynitrides, the interface's own dipole and the other properties are unchecked.", "properties": {"barrier for holes": {"bar": "missed, with an error in a change of 0.63 eV, where 0.5 was allowed and predicting no change gives 1.03", "least_change_taken_as_resolved": "0.65 eV"}}, "failed": {"barrier for electrons": "an error in a change of 1.63 eV, against a bar of 0.50 and 1.60 for predicting no change"}}, "known_limit": "Against 12 measured cases on GaN and SiC, ten of this method's conduction edges were within about 0.8 eV, as often high as low. MgO's was about 3 eV too low, and that of an oxide of Al and Ti 1.5 eV too high. So a change in the barrier for electrons between insulators was no better than predicting none. Where our DFT code holds a lanthanide's 4f shell in the core, it uses pslibrary's PAW files with an added f projector. That projector was set by agreement with VASP, so a repeat in VASP isn't wholly independent.", "caveats": ["The learned potential treated Tm as Lu. DFT has Tm with its 4f shell in the core, so the edges leave out any 4f levels.", "By our own rule, a cell is partly crystallised if its cations' strongest Bragg peak is over half a perfect crystal's. Glassy ones have 0.15 to 0.4 of it, and some lie between.", "The hybrid's gaps of these glasses can miss those of real films by about 2 eV either way. Silica's is 9.9 eV against a measured 8.9 (Afanas'ev and Stesmans, 2000), and MgO's barriers on GaN are 2.3 eV for holes and 0.1 for electrons, against a measured 1.2 and 2.8 (Supardan and colleagues, 2019)."], "quench_ps": 13.8, "partly_crystallised": false, "density_g_cm3": 8.479, "optical_permittivity_zz": 3.711, "gap_ev": {"r2scan": 3.858, "hse06": 4.833, "dielectric_dependent_pbe0": 5.738, "dielectric_dependent_pbe0_with_vibrations": 5.684}, "cations": {"Ba": {"anions_around": 5.75, "median_bond_angstrom": 2.724}, "Tm": {"anions_around": 5.944, "median_bond_angstrom": 2.232}}, "largest_force_left_ev_angstrom": 0.04, "structure_from_learned_potential": {"lattice_angstrom": [[11.399, 0.0, 0.0], [0.0, 11.399, 0.0], [0.0, 0.0, 11.399]], "sites_fractional": [["O", 0.6735, 0.8567, 0.4545], ["Tm", 0.8677, 0.0178, 0.6625], ["O", 0.3914, 0.7645, 0.2864], ["O", 0.2324, 0.0228, 0.5211], ["Tm", 0.8504, 0.7988, 0.4728], ["Tm", 0.0883, 0.9757, 0.3398], ["O", 0.3693, 0.529, 0.7216], ["Tm", 0.1144, 0.8785, 0.5981], ["O", 0.9956, 0.0103, 0.5181], ["O", 0.9708, 0.344, 0.2067], ["Tm", 0.9661, 0.733, 0.1914], ["O", 0.0962, 0.163, 0.3454], ["Tm", 0.0493, 0.2221, 0.8185], ["O", 0.3863, 0.4825, 0.1514], ["O", 0.1358, 0.6413, 0.2121], ["Tm", 0.3478, 0.1222, 0.6277], ["Tm", 0.3856, 0.4058, 0.5766], ["Tm", 0.5925, 0.798, 0.2625], ["O", 0.1342, 0.1296, 0.9747], ["Tm", 0.2533, 0.4569, 0.8711], ["O", 0.1771, 0.8313, 0.4137], ["O", 0.8537, 0.6156, 0.4596], ["Tm", 0.363, 0.9194, 0.4209], ["Ba", 0.0109, 0.543, 0.6757], ["O", 0.4731, 0.2735, 0.3074], ["O", 0.7671, 0.7757, 0.1727], ["O", 0.6571, 0.1911, 0.8693], ["O", 0.1717, 0.8792, 0.7787], ["O", 0.9302, 0.8621, 0.323], ["Tm", 0.8309, 0.2869, 0.5469], ["Tm", 0.5067, 0.6227, 0.8121], ["O", 0.3067, 0.4908, 0.3868], ["Tm", 0.4496, 0.6455, 0.0899], ["O", 0.1401, 0.6267, 0.8358], ["O", 0.138, 0.4798, 0.0299], ["O", 0.5831, 0.6072, 0.2353], ["O", 0.9379, 0.0206, 0.8427], ["O", 0.3457, 0.632, 0.9355], ["O", 0.3553, 0.307, 0.9146], ["Tm", 0.272, 0.7245, 0.7506], ["Tm", 0.2146, 0.4622, 0.2053], ["Tm", 0.9547, 0.4432, 0.0374], ["Ba", 0.4987, 0.2753, 0.0773], ["O", 0.6794, 0.9513, 0.7437], ["O", 0.7114, 0.3863, 0.1091], ["O", 0.1218, 0.3815, 0.7703], ["Tm", 0.299, 0.1995, 0.3312], ["O", 0.2753, 0.02, 0.278], ["Tm", 0.7921, 0.2685, 0.2254], ["Tm", 0.6284, 0.0461, 0.419], ["O", 0.1701, 0.6872, 0.5953], ["O", 0.4799, 0.2642, 0.6465], ["O", 0.4901, 0.0126, 0.5476], ["O", 0.0292, 0.9861, 0.1547], ["O", 0.4293, 0.055, 0.026], ["O", 0.908, 0.3004, 0.9219], ["O", 0.395, 0.7749, 0.5474], ["Tm", 0.6938, 0.5474, 0.5439], ["Tm", 0.5559, 0.8406, 0.6327], ["O", 0.6396, 0.6644, 0.6787], ["O", 0.5186, 0.824, 0.0806], ["O", 0.73, 0.1256, 0.5681], ["Ba", 0.709, 0.4072, 0.8579], ["O", 0.8963, 0.5621, 0.1926], ["O", 0.7778, 0.3758, 0.3849], ["Tm", 0.0673, 0.1804, 0.1523], ["O", 0.5876, 0.5863, 0.9739], ["Tm", 0.5954, 0.1308, 0.708], ["Tm", 0.0918, 0.942, 0.9537], ["O", 0.8413, 0.565, 0.9531], ["Tm", 0.8123, 0.1228, 0.9383], ["O", 0.7748, 0.4248, 0.6479], ["O", 0.201, 0.147, 0.7347], ["O", 0.8749, 0.1484, 0.1074], ["Tm", 0.5494, 0.9458, 0.9238], ["O", 0.2407, 0.8528, 0.0328], ["Tm", 0.3677, 0.9254, 0.1468], ["O", 0.4425, 0.0529, 0.7863], ["Tm", 0.8309, 0.9732, 0.1747], ["O", 0.9998, 0.3589, 0.493], ["O", 0.9209, 0.8288, 0.6419], ["O", 0.2296, 0.2785, 0.1837], ["O", 0.7275, 0.9698, 0.0078], ["O", 0.5311, 0.4856, 0.4935], ["Tm", 0.7265, 0.5806, 0.1114], ["Tm", 0.9322, 0.4698, 0.3555], ["Tm", 0.3102, 0.1344, 0.8972], ["Tm", 0.4839, 0.4599, 0.3166], ["O", 0.7525, 0.0949, 0.2939], ["Ba", 0.8273, 0.7811, 0.8661], ["O", 0.4708, 0.8002, 0.8006], ["O", 0.2745, 0.2615, 0.5113], ["O", 0.5117, 0.9668, 0.2982], ["Tm", 0.0961, 0.1909, 0.5329], ["Tm", 0.2737, 0.6759, 0.4312], ["O", 0.9467, 0.1926, 0.6637], ["Tm", 0.1665, 0.6788, 0.0131], ["O", 0.0035, 0.7796, 0.0139]]}, "structure_after_r2scan": {"lattice_angstrom": [[11.456, 0.056, 0.027], [0.056, 11.43, -0.132], [0.027, -0.132, 11.306]], "sites_fractional": [["O", 0.67, 0.7823, 0.4612], ["Tm", 0.8637, 0.0245, 0.6585], ["O", 0.38, 0.761, 0.2752], ["O", 0.231, 0.0195, 0.53], ["Tm", 0.8549, 0.795, 0.4719], ["Tm", 0.0879, 0.9775, 0.3427], ["O", 0.3796, 0.5216, 0.7135], ["Tm", 0.1116, 0.8744, 0.6048], ["O", 0.9976, 0.0113, 0.5205], ["O", 0.9752, 0.3478, 0.1903], ["Tm", 0.9667, 0.725, 0.1932], ["O", 0.0968, 0.1664, 0.3474], ["Tm", 0.0351, 0.2172, 0.8296], ["O", 0.4007, 0.4743, 0.1438], ["O", 0.1106, 0.5928, 0.3016], ["Tm", 0.3458, 0.1261, 0.6285], ["Tm", 0.4016, 0.406, 0.5566], ["Tm", 0.5987, 0.7956, 0.2738], ["O", 0.127, 0.1306, 0.9779], ["Tm", 0.2599, 0.4611, 0.8786], ["O", 0.1752, 0.8334, 0.4125], ["O", 0.877, 0.6159, 0.4602], ["Tm", 0.361, 0.9122, 0.4271], ["Ba", 0.0085, 0.5376, 0.6669], ["O", 0.4836, 0.2491, 0.323], ["O", 0.7697, 0.7709, 0.1782], ["O", 0.6453, 0.1934, 0.8742], ["O", 0.1699, 0.8501, 0.7911], ["O", 0.9277, 0.8661, 0.3201], ["Tm", 0.8301, 0.2965, 0.5414], ["Tm", 0.5136, 0.6235, 0.813], ["O", 0.3317, 0.4792, 0.3789], ["Tm", 0.449, 0.6476, 0.093], ["O", 0.1597, 0.6074, 0.8042], ["O", 0.1545, 0.5336, 0.0454], ["O", 0.5834, 0.6132, 0.235], ["O", 0.9355, 0.0291, 0.842], ["O", 0.3524, 0.6357, 0.9297], ["O", 0.3553, 0.3035, 0.9078], ["Tm", 0.289, 0.7104, 0.7154], ["Tm", 0.2288, 0.4618, 0.2055], ["Tm", 0.9768, 0.4486, 0.0132], ["Ba", 0.5, 0.2657, 0.0664], ["O", 0.6823, 0.9545, 0.7376], ["O", 0.6704, 0.3946, 0.1486], ["O", 0.0883, 0.3906, 0.8567], ["Tm", 0.2936, 0.2034, 0.3319], ["O", 0.2772, 0.0227, 0.2865], ["Tm", 0.7935, 0.2796, 0.2219], ["Tm", 0.5887, 0.1113, 0.4062], ["O", 0.1642, 0.6833, 0.58], ["O", 0.4903, 0.2541, 0.6171], ["O", 0.4918, 0.0098, 0.5465], ["O", 0.0254, 0.99, 0.1569], ["O", 0.4238, 0.0531, 0.0271], ["O", 0.8857, 0.2953, 0.9322], ["O", 0.3905, 0.7708, 0.5529], ["Tm", 0.7017, 0.5666, 0.5314], ["Tm", 0.562, 0.8368, 0.6261], ["O", 0.6492, 0.6654, 0.6864], ["O", 0.5168, 0.8255, 0.0783], ["O", 0.7265, 0.1339, 0.5629], ["Ba", 0.7115, 0.4091, 0.8472], ["O", 0.8987, 0.5583, 0.1822], ["O", 0.7914, 0.383, 0.3807], ["Tm", 0.0635, 0.1837, 0.1557], ["O", 0.5933, 0.5891, 0.9739], ["Tm", 0.5933, 0.1264, 0.706], ["Tm", 0.0764, 0.9486, 0.9697], ["O", 0.8442, 0.5578, 0.9458], ["Tm", 0.7997, 0.1198, 0.9413], ["O", 0.7816, 0.4416, 0.6417], ["O", 0.193, 0.1627, 0.7352], ["O", 0.871, 0.1432, 0.1101], ["Tm", 0.544, 0.942, 0.9257], ["O", 0.2308, 0.8664, 0.0405], ["Tm", 0.3674, 0.9249, 0.1509], ["O", 0.4358, 0.0575, 0.7855], ["Tm", 0.8244, 0.9768, 0.1827], ["O", 0.0059, 0.362, 0.4999], ["O", 0.9209, 0.8333, 0.6446], ["O", 0.2307, 0.2796, 0.1787], ["O", 0.7225, 0.9654, 0.0111], ["O", 0.5528, 0.4785, 0.4792], ["Tm", 0.7282, 0.5795, 0.112], ["Tm", 0.9592, 0.4758, 0.3491], ["Tm", 0.3024, 0.1329, 0.9005], ["Tm", 0.5168, 0.4472, 0.2977], ["O", 0.7378, 0.1083, 0.2946], ["Ba", 0.8166, 0.7783, 0.8633], ["O", 0.4786, 0.8017, 0.7969], ["O", 0.2715, 0.265, 0.5142], ["O", 0.515, 0.9632, 0.3103], ["Tm", 0.0946, 0.1912, 0.5398], ["Tm", 0.253, 0.6647, 0.4112], ["O", 0.942, 0.1996, 0.6648], ["Tm", 0.1706, 0.7041, 0.9612], ["O", 0.9986, 0.7768, 0.0141]]}, "run_times": ["r²SCAN and HSE06 on the channel's crystal in our DFT code (8 atoms): 8 s on 16 vCPUs (Intel Xeon).", "melt, quench and vibrations of the glass with PET-MAD, 6 runs (98 atoms): 1,372 to 1,481 s each on 4 vCPUs (AMD EPYC).", "r²SCAN relaxation of the glass in our DFT code, 6 runs (98 atoms): 196 to 450 s each on 16 vCPUs (AMD EPYC).", "levels of the glass in our DFT code, once with HSE06 and twice with dielectric-dependent PBE0, 6 runs (98 atoms): 214 to 361 s each on 16 vCPUs (AMD EPYC).", "melt and quench of the insulator on the channel with PET-MAD, 10 runs (273 atoms): 644 to 1,509 s each on 16 vCPUs (AMD EPYC, Intel Xeon).", "r²SCAN relaxation of the stack in our DFT code, 10 runs (369 atoms): 241 to 536 s each on 16 vCPUs (AMD EPYC)."]}